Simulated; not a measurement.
{"formula": "NbV6Sn6", "space_group": "P6/mmm", "property": "optical response and colour of a metal", "method": {"name": "r²SCAN", "program": "dft", "known_error": "In our tests on 21 metals, its reflectance near 633 nm missed the measured one by 4 percentage points in the median, but by 19 to 28 in copper, TiN and AuAl₂, and in an earlier test by 38 in VN."}, "notes": ["The spectrum is that of independent particles, without local fields or spin–orbit coupling. The free electrons' damping isn't calculated, but taken as 0.1 eV. The transitions between bands are smeared by 0.1 eV, and their lifetimes, which would smooth peaks and dips, are left out.", "A reflectance is a flat surface's at normal incidence, and the colour is that of its mirror reflection in daylight. They and ε are means over polarisations. The film is free-standing and has that mean ε, and the sunlight is AM1.5G. The sphere is far smaller than the wavelength, and a value for a range is a mean over photon energy.", "These are the figures of the magnetic order that is given, and can change much with that order. The plasma energy and colour can be far off if the moments are false. Its magnetic order, with its orbitals, has less symmetry than the structure, and so adds to any difference between polarisations. Domains, or warmth, would average that part out.", "The lowest plasmon is taken as the first energy at which ε₁ rises through zero with an ε₂ under 2, or under 5 if that zero is sharp. The strongest peak of energy loss can lie far higher. Over 8 eV ε₁ often grazes zero, so the plasmon can be many eV wide, and another zero could have counted. Its energy hasn't been tested against measurement.", "The remaining notes are on the crystal's structure and ground state.", "r²SCAN puts grey tin, the reference for Sn, about 0.1 eV per atom too far below white tin, the metal (against the real difference in Mehl et al., arXiv:2010.07168). So a metal's formation energy can be about 0.1 eV too high for each Sn atom, as our fit to measured intermetallics also finds, with a wide scatter. That changes its energy above the hull only where elemental Sn is a competing phase.", "r²SCAN can give a metal moments that are too large, or that the real one lacks, and can choose the wrong order."], "caution": "The crystal's structure or ground state is in some doubt; see the notes after the results.", "values": {"unscreened_plasma_energy_of_free_electrons_eV": 2.37, "polarisation_of_plasmon_and_onset": "along c", "lowest_plasmon_eV": 16.44, "interband_onset_eV": null, "reflectance_percent": {"450 nm": 45, "550 nm": 50, "633 nm": 51, "650 nm": 51}, "permittivity_at_633_nm": {"ε1": 4.9, "ε2": 21}, "interband_ε2": {"0.5 eV": 45, "0.75 eV": 40, "1 eV": 30, "1.25 eV": 30, "1.5 eV": 25, "2 eV": 20, "3 eV": 14, "5 eV": 15}, "colour_CIELAB": {"L*": 76, "a*": -1, "b*": 4, "C*": 4}, "sunlight_absorbed_by_an_opaque_piece_percent": 47, "daylight_through_a_10_nm_film_percent": 24, "width_of_hyperbolic_range_eV": null, "absorption_of_a_small_sphere_in_water_um2_per_um3": {"400 to 700 nm": 13, "700 to 1350 nm": 4.6}, "mean_interband_ε2_from_800_to_2500_nm": 33}, "structure": {"cell": {"a": 5.416, "c": 9.266}, "sites": [["Nb", "1a", 0, 0, 0], ["V", "6i", 0.5, 0, 0.2479], ["Sn", "2c", "1/3", "2/3", 0], ["Sn", "2d", "1/3", "2/3", 0.5], ["Sn", "2e", 0, 0, 0.3077]], "relaxed_in": "r²SCAN", "starting_structure": "a guess, made by putting other elements into another crystal's structure, and relaxing or resizing it with learned potentials"}, "ground_state": {"method": "r²SCAN", "program": "dft", "energy_above_hull_meV_per_atom": 14, "magnetic_order": "ferrimagnetic"}, "notes_on_the_results": {"notes": ["The free electrons' plasma energy is 2.37 eV (2.3 across c and 2.5 along c). The plasmon is given for light polarised along c, where the crystal conducts best. That polarisation's ε₁ first rises through zero at 0.38 eV, but with an ε₂ of 47 that is too damped to count as a plasmon. The lowest zero that is sharp, or has little loss, is the plasmon at 16.44 eV.", "For light polarised along c, the ε₂ of the transitions between bands is already over 1 at 0.3 eV, the lowest energy that is looked at, so no onset is given. A clear window, in which it stays under 1 just above the plasmon, is looked for only where the plasmon lies under 5 eV.", "At 633 nm, depending on the polarisation, the reflectance runs from 48 to 54%, a contrast of 6 points.", "The absorption of a small sphere of it in water has no strong, clear peak between 0.5 and 5 eV, but rises to 35 μm² per μm³ by 5 eV. The sphere's plasmon needs ε₁ near −3.5 and a small ε₂.", "From 2.28 eV to 2.49 eV, ε₁ is negative for one polarisation and positive for another, and that is the widest of several such stretches. But to count as hyperbolic it has to be larger in size than ε₂ in both, and no such range is 0.05 eV wide. Within that stretch it comes nearest at 2.40 eV, where ε is 5.1 + 17i across c and −0.61 + 17i along c.", "The order of its spins splits polarisations that the structure makes alike, so its contrast between polarisations and any hyperbolic range may owe something to that order, and aren't given as values.", "The remaining notes are on the crystal's structure and ground state.", "In its magnetic order, a distortion strains the crystal by up to 0.3%, which is averaged out in the structure that is given."]}, "run_times": {"this_property": ["r²SCAN single point with independent-particle optics (13 atoms, 600 k-points, 194 bands, k·p interpolation between the k-points, spin-polarised): 3.0 min on 16 vCPUs (AMD EPYC)."]}}